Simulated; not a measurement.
{"formula": "BaLa2TiN4", "space_group": "Cmcm", "property": "phonon spectrum", "method": {"name": "harmonic phonons by finite displacements in r²SCAN", "program": "Our DFT code for the forces and phonopy 4.13 for the interpolation, with our own scripts for the force constants and sums", "known_error": "In our tests of r²SCAN, 11 of 136 crystals with a measured structure had an imaginary mode, and in 7 crystals whose lowest mode was at 20i to 73i cm⁻¹, VASP's lay within 9 cm⁻¹ of it."}, "notes": ["The force constants are from frozen waves at 12 distinct wavevectors, on a superlattice that is at least 14 Å across.", "The LO–TO splitting is from Born charges and ε∞ found by perturbation theory in our DFT code with r²SCAN.", "The optical frequencies at Γ are without the shift of the longitudinal modes.", "The zone's boundary is listed only where a wave doubles the cell.", "The dispersion's lines are in the reciprocal axes of the conventional cell, and run from Γ up to the wave that doubles the primitive cell. A point with * is interpolated, which is least sure for the lowest branches, and can make a real mode imaginary. At ζ = 0 the longitudinal modes have their shift for that direction.", "A negative frequency is an imaginary one.", "Wavevectors q are in the reciprocal axes of the conventional cell. After ≡ comes the shortest equivalent one.", "The remaining notes are on the crystal's structure and ground state.", "The gap in r²SCAN is typically 20 to 30% too narrow, by our tests."], "caution": "Some of these results are doubtful; see the notes after them.", "values": {"has_imaginary_modes": true, "most_imaginary_frequency_cm-1": -57, "most_imaginary_at": "Γ", "highest_frequency_cm-1": 789, "optical_frequencies_at_gamma_cm-1": [-57, 59, 61, 63, 68, 70, 70, 76, 82, 96, 103, 119, 123, 127, 137, 144, 151, 169, 175, 188, 196, 218, 227, 235, 236, 255, 274, 283, 295, 297, 308, 346, 376, 386, 399, 433, 434, 439, 465, 466, 492, 617, 729, 738, 764], "highest_longitudinal_frequency_at_gamma_cm-1": 789, "frequencies_at_zone_boundary_cm-1": {"q = (1, 0, 0) ≡ (0, 1, 0)": [-44, 41, 45, 55, 67, 68, 71, 73, 79, 88, 89, 89, 90, 114, 122, 130, 143, 149, 149, 152, 168, 173, 201, 219, 224, 227, 229, 248, 249, 257, 268, 295, 301, 308, 319, 359, 360, 423, 434, 436, 462, 494, 507, 521, 619, 699, 739, 779], "q = (1/2, 1/2, 0)": [-24, 64, 67, 77, 88, 91, 104, 104, 107, 109, 122, 128, 130, 135, 141, 148, 157, 165, 171, 183, 184, 185, 208, 215, 227, 240, 248, 254, 276, 285, 308, 309, 318, 336, 342, 374, 384, 385, 408, 429, 460, 462, 507, 516, 629, 639, 732, 732], "q = (1, 0, 1/2) ≡ (0, 1, 1/2)": [-10, -10, 49, 49, 68, 68, 76, 76, 85, 85, 91, 91, 102, 102, 127, 127, 149, 149, 150, 150, 165, 165, 214, 214, 225, 225, 237, 237, 247, 247, 282, 282, 306, 306, 332, 332, 417, 417, 435, 435, 457, 457, 506, 506, 675, 675, 758, 758], "q = (0, 0, 1/2)": [13, 13, 39, 39, 49, 49, 68, 68, 69, 69, 81, 81, 91, 91, 126, 126, 133, 133, 143, 143, 179, 179, 186, 186, 236, 236, 239, 239, 285, 285, 304, 304, 304, 304, 355, 355, 403, 403, 433, 433, 460, 460, 473, 473, 730, 730, 755, 755], "q = (1/2, 1/2, 1/2)": [39, 39, 74, 74, 88, 88, 105, 105, 110, 110, 119, 119, 138, 138, 146, 146, 156, 156, 180, 180, 185, 185, 208, 208, 231, 231, 250, 250, 291, 291, 300, 300, 339, 339, 347, 347, 384, 384, 422, 422, 460, 460, 514, 514, 634, 634, 732, 732]}, "dispersion_cm-1": {"(ζ, 0, 0)": {"ζ = 0": [-57, 0, 0, 0, 59, 61, 63, 68, 70, 70, 76, 82, 96, 103, 119, 123, 127, 144, 151, 169, 175, 177, 188, 196, 218, 227, 235, 236, 274, 283, 295, 297, 306, 333, 346, 376, 386, 399, 434, 439, 465, 466, 492, 601, 617, 729, 738, 764], "ζ = 1/2": [-23, 64, 68, 77, 86, 89, 102, 107, 110, 111, 119, 123, 136, 141, 141, 149, 154, 163, 171, 185, 185, 190, 205, 215, 217, 244, 248, 254, 274, 286, 309, 309, 318, 336, 345, 373, 384, 384, 408, 429, 456, 462, 505, 520, 629, 639, 731, 733], "ζ = 1": [-44, 41, 45, 55, 67, 68, 71, 73, 79, 88, 89, 89, 90, 114, 122, 130, 143, 149, 149, 152, 168, 173, 201, 219, 224, 227, 229, 248, 249, 257, 268, 295, 301, 308, 319, 359, 360, 423, 434, 436, 462, 494, 507, 521, 619, 699, 739, 779]}, "(0, ζ, 0)": {"ζ = 0": [-57, 0, 0, 0, 59, 61, 64, 68, 70, 70, 76, 82, 96, 112, 119, 123, 127, 137, 151, 169, 175, 188, 196, 215, 227, 234, 235, 236, 255, 274, 283, 295, 297, 308, 346, 386, 399, 411, 433, 434, 462, 465, 492, 530, 617, 729, 738, 789], "ζ = 1/2": [-44, 27, 28, 57, 62, 69, 71, 72, 74, 77, 78, 82, 93, 99, 111, 142, 143, 151, 158, 163, 168, 176, 176, 219, 228, 231, 232, 243, 252, 271, 272, 296, 298, 308, 350, 354, 386, 400, 433, 435, 479, 481, 492, 527, 618, 714, 738, 784], "ζ = 1": [-44, 41, 45, 55, 67, 68, 71, 73, 79, 88, 89, 89, 90, 114, 122, 130, 143, 149, 149, 152, 168, 173, 201, 219, 224, 227, 229, 248, 249, 257, 268, 295, 301, 308, 319, 359, 360, 423, 434, 436, 462, 494, 507, 521, 619, 699, 739, 779]}, "(0, 0, ζ)": {"ζ = 0": [-36, 0, 0, 0, 59, 63, 63, 68, 70, 70, 76, 82, 96, 103, 119, 126, 127, 137, 144, 151, 169, 175, 188, 214, 218, 227, 236, 255, 274, 283, 295, 297, 308, 327, 350, 376, 386, 399, 433, 434, 439, 465, 466, 495, 729, 738, 739, 764], "ζ = 1/4*": [-27, 14, 21, 38, 54, 56, 56, 69, 69, 73, 76, 86, 95, 96, 122, 127, 128, 138, 140, 148, 172, 176, 185, 202, 222, 230, 243, 249, 278, 288, 291, 301, 307, 321, 351, 364, 398, 401, 433, 434, 446, 464, 467, 488, 729, 733, 747, 761], "ζ = 1/2": [13, 13, 39, 39, 49, 49, 68, 68, 69, 69, 81, 81, 91, 91, 126, 126, 133, 133, 143, 143, 179, 179, 186, 186, 236, 236, 239, 239, 285, 285, 304, 304, 304, 304, 355, 355, 403, 403, 433, 433, 460, 460, 473, 473, 730, 730, 755, 755]}}, "density_of_states": {"bin_width_cm-1": 40, "percent_of_modes": [2, 9, 15, 11, 10, 7, 5, 8, 6, 4, 4, 4, 3, 1, 0, 2, 2, 1, 4, 1], "percent_imaginary": 1.3}, "mean_frequency_cm-1": null, "zero_point_energy_meV_per_atom": null, "vibrational_entropy_J_per_K_mol_atoms": null, "isochoric_heat_capacity_J_per_K_mol_atoms": null}, "structure": {"cell": {"a": 3.668, "b": 12.77, "c": 12.498}, "sites": [["Ba", "4c", 0, 0.1021, 0.25], ["La", "8f", 0, 0.3705, 0.0391], ["Ti", "4c", 0, 0.8266, 0.25], ["N", "4a", 0, 0, 0], ["N", "4c", 0, 0.3981, 0.25], ["N", "8f", 0, 0.2582, 0.6278]], "relaxed_in": "r²SCAN", "starting_structure": "a calculated one from the Alexandria database"}, "ground_state": {"method": "r²SCAN", "program": "our DFT code", "energy_above_hull_meV_per_atom": 35, "magnetic_order": "none"}, "notes_on_the_results": {"notes": ["There are imaginary modes at 7 of the 12 wavevectors that were calculated. The lowest calculated mode is 57i cm⁻¹ at Γ. It has 53% of its kinetic energy on N, 35% on Ba and 11% on La, and moves the atoms mostly along c. N moves furthest. So the crystal would distort at 0 K, unless zero-point motion prevents it. Heat can make such a structure stable, which harmonic phonons can't show.", "The sums over the modes don't count as values, since they need every mode to be real. With every imaginary mode, which is 1.3% of all, taken as a real one of the same size, the sums over the zone give a mean frequency of 264 cm⁻¹, a zero-point energy of 49.2 meV per atom, and at 298 K an entropy of 27.9 and a heat capacity of 21.1 J/(K·mol of atoms). The lowest gap in the spectrum runs from 601 to 617 cm⁻¹."]}, "run_times": {"this_property": ["Our DFT code, r²SCAN single point (16 atoms, 96 k-points): 24 s on 4 vCPUs (AMD EPYC).", "Our DFT code, r²SCAN single point, 147 runs: from 12 s (16 atoms, 96 k-points) to 5.0 min (64 atoms, 24 k-points) on 16 vCPUs, summing to 2.5 h.", "Our DFT code, r²SCAN DFPT permittivity and Born charges with their ground state (16 atoms, 80 k-points, further k-points of its own for the field's response): 35 s on 16 vCPUs (AMD EPYC).", "phonopy, phonon spectrum and thermal properties from given force constants (16 atoms): 5 s on 4 vCPUs (AMD EPYC).", "phonopy, phonon density of states from given force constants (16 atoms): 3 s on 4 vCPUs (AMD EPYC).", "phonopy, phonon dispersion from given force constants (16 atoms): 2 s on 4 vCPUs (AMD EPYC).", "Together these used 40 vCPU-hours."]}}